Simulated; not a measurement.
{"material": "amorphous SiO₂/largely crystalline HfO₂ with an oxide layer of 75% Y and 25% Rb", "family": "dipole layers between amorphous silica and largely crystalline hafnia", "design": {"dopant": "Y", "codopant": "Rb", "share": 25}, "added_cations_1e14_per_cm2": {"Rb": 1.81, "Y": 5.44}, "method": "Learned potentials made this structure. NEP89 quenched the two films, and PET-MAD relaxed them, and then, with every mass set to 25 u, melted the middle of the stack at 5000 K, held it at 3200 K for 4.5 ps, cooled it to 1400 K in 9 ps and then to 100 K, and relaxed it. r²SCAN at 500 eV (PAW, Γ point, dipole correction) then relaxed it for up to 12 steps, towards 0.12 eV/Å. Atoms tagged 0 stayed where the potentials put them, and those tagged 2 moved as one body. The undoped stacks' and crystalline oxides' values were calculated beforehand in the DFT code, with the same PAW files. A threshold shift is the vacuum step of a blank, which is the same stack with a layer of HfO₂, less this stack's.", "check_against_measurements": "This method missed its check: for six elements, differences between mean shifts were 0.32 V off, where 0.25 was allowed and predicting no change gives 0.44. That supports a large change's direction, and not its size. The other quantities are unchecked. No measured shift was compared for Rb. Measured with Y alone, in other stacks: −0.14 V for 0.1 nm of its oxide, and −0.22 V for 0.7 nm (Zheng et al., IEEE Transactions on Electron Devices, 2022).", "limits": "There is no silicon channel, gate metal or fixed charge, and the layer was put at the interface by hand. The potentials have no explicit long-range electrostatics. PET-MAD's energies favour large dipoles more than r²SCAN's do, so it probably exaggerates differences between layers. The slab's free faces can set its gap. The melt's height is fixed by an assumed volume for each oxide, which the added thickness mostly repeats.", "note": "This is one small glass. Its step scatters from glass to glass by 0.6 to 1.2 V, depending on the layer, so only the mean of many is a prediction. A state's shares are as the DFT code divides it among the atoms, and another division would give other shares.", "zero_of_the_shifts": "The blank only adds HfO₂ to HfO₂, which should shift nothing, yet its vacuum step lies 0.26 ± 0.05 V from that of the stack with no layer, for an unknown cause. So the zero of these shifts is unsure by about that much, and those from the blank were mostly more negative than the measured ones.", "threshold_shift_of_all_cells_V": {"mean": -1.014, "standard_error": 0.09, "cells": 125, "mean_from_the_stack_with_no_layer": -0.749}, "r2SCAN": {"vacuum_step_hafnia_less_silica_eV": -1.273, "slab_gap_eV": 3.728, "highest_filled_state_shares": {"O": 0.93, "Si": 0.05, "Hf": 0.0, "Y": 0.0, "Rb": 0.03}, "lowest_empty_state_shares": {"O": 0.55, "Si": 0.01, "Hf": 0.21, "Y": 0.2, "Rb": 0.03}, "threshold_shift_V": -0.622, "largest_force_left_eV_per_angstrom": 0.086, "dopants": {"Rb": {"effective_coordination_number": 5.93, "oxygen_bond_angstrom": 2.979, "share_of_its_oxygens_on_Si": 1.0, "share_of_its_oxygens_on_Hf": 0.0}, "Y": {"effective_coordination_number": 5.21, "oxygen_bond_angstrom": 2.264, "share_of_its_oxygens_on_Si": 0.57, "share_of_its_oxygens_on_Hf": 0.48}}, "Si_O_Si_bridges": 41, "oxygens_on_one_Si": 14, "O_O_bonds": 0}, "structure_from_the_learned_potentials": {"cell_angstrom": [10.5, 10.5, 29.0], "elements": "O O O O Si Si O Si Si Si Si O O Si O O O O Si O O O Si O O O Si Si O Si Si Si Si O O O O Si O O O Si O Si O O O O Si O O O O O O Si Si O Si O O O O O Si O O O O Si O O Hf O O O O O O O O O O O O O O Hf O Hf O Hf O O Hf O O O O O Hf Hf O Hf O O O O O Hf O Hf Hf Hf O Hf O Hf O Hf O O O O O O Hf Hf Hf O Hf O O O Hf Hf Hf O O O O Hf Hf O O Y O Y O Y Y Y O Y Rb O O Rb O O O O", "tags": "111001101011111101001001001001000101011101111011100000110100111010100101112111121122211222112212121121212222222112221212121211122212112121121112111111111111111111", "positions_angstrom": [[1.885, 1.958, 12.149], [9.47, 7.343, 13.997], [0.49, 4.615, 13.635], [1.158, 9.436, 7.138], [10.282, 9.322, 7.945], [8.001, 5.228, 11.32], [4.092, 9.948, 15.259], [3.871, 9.848, 6.453], [1.858, 1.311, 13.643], [7.702, 5.45, 6.404], [3.975, 0.144, 9.345], [4.651, 6.959, 11.076], [1.598, 4.772, 11.123], [9.997, 7.393, 12.457], [2.636, 0.331, 10.261], [0.501, 1.732, 14.445], [6.388, 6.367, 6.205], [10.464, 0.814, 10.932], [8.786, 3.986, 8.797], [4.925, 8.612, 6.283], [10.305, 4.513, 9.031], [4.45, 1.598, 8.774], [5.206, 7.167, 6.966], [8.022, 10.23, 10.535], [5.641, 7.363, 8.531], [8.546, 9.056, 5.365], [5.2, 7.785, 12.403], [4.771, 2.083, 7.261], [7.656, 3.997, 5.67], [1.278, 4.249, 9.624], [1.164, 9.407, 5.527], [3.706, 4.853, 7.861], [9.131, 0.048, 5.768], [4.761, 5.004, 9.138], [3.899, 6.18, 6.925], [8.27, 3.886, 10.349], [9.299, 10.493, 7.397], [5.625, 3.978, 16.41], [6.454, 8.721, 11.982], [5.661, 6.864, 13.695], [9.624, 7.906, 7.484], [9.593, 9.931, 10.752], [2.923, 5.274, 13.487], [6.479, 10.2, 11.228], [5.259, 10.024, 10.094], [0.422, 7.996, 5.118], [1.502, 2.624, 9.647], [6.858, 5.979, 10.479], [5.461, 6.348, 9.796], [3.931, 3.467, 7.029], [6.352, 2.299, 7.129], [4.395, 0.877, 6.218], [0.125, 0.099, 5.061], [2.744, 9.601, 5.268], [1.055, 6.95, 12.429], [1.484, 1.389, 10.696], [9.46, 7.758, 5.848], [9.812, 8.934, 11.995], [7.792, 2.586, 6.475], [8.871, 6.288, 5.628], [7.598, 4.741, 12.793], [6.276, 0.958, 12.128], [9.192, 6.337, 11.491], [8.246, 1.367, 5.485], [3.124, 9.212, 14.201], [8.867, 2.793, 7.686], [1.97, 10.201, 13.615], [2.251, 5.004, 8.56], [7.91, 5.144, 8.01], [1.509, 5.388, 12.648], [3.472, 9.816, 8.04], [10.384, 9.259, 9.518], [1.884, 2.552, 18.726], [8.608, 7.988, 18.332], [1.498, 9.456, 23.936], [5.737, 9.403, 20.058], [2.44, 7.915, 14.897], [8.236, 4.144, 18.298], [5.772, 5.86, 19.552], [6.74, 5.957, 23.939], [3.161, 4.188, 18.454], [3.234, 2.361, 20.275], [1.812, 7.705, 22.119], [9.556, 9.46, 23.886], [9.552, 5.965, 23.894], [8.654, 0.763, 18.092], [1.882, 2.224, 16.704], [5.593, 0.708, 23.508], [4.343, 4.215, 21.926], [8.185, 5.961, 22.417], [6.02, 0.63, 18.14], [4.665, 7.61, 19.695], [4.342, 0.708, 21.921], [7.068, 4.21, 22.123], [7.531, 6.21, 18.049], [7.067, 0.709, 22.123], [3.277, 5.977, 20.258], [4.298, 5.968, 23.884], [8.47, 6.029, 20.08], [0.619, 4.168, 18.258], [5.597, 4.209, 23.511], [4.579, 0.638, 19.806], [7.067, 7.71, 22.126], [4.628, 4.203, 19.821], [1.816, 0.708, 22.119], [9.595, 0.709, 21.933], [9.554, 2.459, 23.888], [6.741, 9.46, 23.939], [1.813, 4.212, 22.114], [2.93, 9.457, 22.403], [4.3, 9.46, 23.876], [9.846, 0.721, 19.879], [1.904, 9.369, 18.496], [0.35, 0.707, 23.514], [9.594, 4.212, 21.934], [5.592, 7.709, 23.512], [3.353, 0.604, 18.181], [0.351, 4.208, 23.515], [0.512, 5.898, 20.074], [0.348, 7.706, 23.517], [0.475, 9.384, 19.984], [1.497, 5.954, 23.937], [8.419, 9.608, 20.298], [1.497, 2.461, 23.93], [6.287, 5.47, 16.214], [5.771, 2.397, 20.05], [7.161, 2.376, 18.556], [2.933, 5.959, 22.406], [8.183, 9.459, 22.415], [4.3, 2.46, 23.875], [9.733, 4.229, 19.766], [6.741, 2.459, 23.935], [3.188, 9.475, 20.219], [1.911, 5.787, 16.393], [8.185, 2.459, 22.414], [9.916, 7.637, 19.84], [2.932, 2.461, 22.401], [0.909, 9.504, 16.567], [0.399, 2.518, 20.162], [9.595, 7.706, 21.933], [0.833, 0.753, 18.493], [1.946, 5.868, 18.554], [7.197, 9.486, 18.673], [4.342, 7.708, 21.923], [8.409, 2.374, 20.22], [3.918, 6.331, 15.143], [0.736, 7.546, 18.195], [1.862, 3.837, 15.196], [3.26, 7.672, 18.254], [0.087, 0.901, 16.455], [0.384, 7.394, 15.917], [4.215, 1.315, 16.176], [3.948, 8.659, 12.913], [7.693, 6.124, 14.5], [4.732, 3.192, 12.021], [3.114, 2.046, 14.349], [4.155, 4.118, 15.754], [8.606, 2.149, 12.87], [8.792, 6.297, 16.422], [6.326, 2.581, 16.0], [6.137, 7.851, 18.055], [5.614, 3.723, 18.023]]}, "structure_after_r2SCAN": {"cell_angstrom": [10.5, 10.5, 29.0], "elements": "O O O O Si Si O Si Si Si Si O O Si O O O O Si O O O Si O O O Si Si O Si Si Si Si O O O O Si O O O Si O Si O O O O Si O O O O O O Si Si O Si O O O O O Si O O O O Si O O Hf O O O O O O O O O O O O O O Hf O Hf O Hf O O Hf O O O O O Hf Hf O Hf O O O O O Hf O Hf Hf Hf O Hf O Hf O Hf O O O O O O Hf Hf Hf O Hf O O O Hf Hf Hf O O O O Hf Hf O O Y O Y O Y Y Y O Y Rb O O Rb O O O O", "tags": "111001101011111101001001001001000101011101111011100000110100111010100101112111121122211222112212121121212222222112221212121211122212112121121112111111111111111111", "positions_angstrom": [[1.758, 1.957, 12.065], [9.299, 7.353, 13.912], [0.342, 4.63, 13.58], [1.158, 9.436, 7.138], [10.282, 9.322, 7.945], [7.951, 5.233, 11.28], [3.918, 9.829, 15.141], [3.871, 9.848, 6.453], [1.71, 1.254, 13.528], [7.702, 5.45, 6.404], [3.929, 0.159, 9.34], [4.574, 6.935, 11.025], [1.512, 4.759, 11.096], [9.896, 7.411, 12.398], [2.554, 0.351, 10.196], [0.35, 1.687, 14.311], [6.388, 6.367, 6.205], [10.355, 0.836, 10.821], [8.786, 3.986, 8.797], [4.925, 8.612, 6.283], [10.283, 4.556, 8.998], [4.45, 1.598, 8.774], [5.206, 7.167, 6.966], [7.934, 10.179, 10.488], [5.641, 7.363, 8.531], [8.546, 9.056, 5.365], [5.055, 7.792, 12.35], [4.771, 2.083, 7.261], [7.656, 3.997, 5.67], [1.246, 4.26, 9.587], [1.164, 9.407, 5.527], [3.706, 4.853, 7.861], [9.131, 0.048, 5.768], [4.761, 4.986, 9.122], [3.899, 6.18, 6.925], [8.26, 3.883, 10.34], [9.299, 10.493, 7.397], [5.447, 3.856, 16.233], [6.352, 8.702, 11.987], [5.448, 6.885, 13.67], [9.624, 7.906, 7.484], [9.512, 9.929, 10.7], [2.795, 5.23, 13.443], [6.412, 10.178, 11.225], [5.174, 10.013, 10.121], [0.422, 7.996, 5.118], [1.433, 2.634, 9.568], [6.813, 5.976, 10.449], [5.424, 6.342, 9.774], [3.931, 3.467, 7.029], [6.352, 2.299, 7.129], [4.395, 0.877, 6.218], [0.125, 0.099, 5.061], [2.744, 9.601, 5.268], [0.946, 6.948, 12.39], [1.386, 1.396, 10.607], [9.46, 7.758, 5.848], [9.736, 8.964, 11.969], [7.792, 2.586, 6.475], [8.871, 6.288, 5.628], [7.508, 4.755, 12.741], [6.25, 0.942, 12.122], [9.123, 6.355, 11.416], [8.246, 1.367, 5.485], [2.943, 9.138, 14.06], [8.867, 2.793, 7.686], [1.79, 10.146, 13.495], [2.251, 5.004, 8.56], [7.91, 5.144, 8.01], [1.394, 5.382, 12.609], [3.472, 9.816, 8.04], [10.352, 9.228, 9.517], [1.687, 2.392, 18.559], [8.412, 7.847, 18.158], [1.308, 9.289, 23.745], [5.55, 9.248, 19.865], [2.279, 7.826, 14.737], [8.035, 3.994, 18.123], [5.574, 5.7, 19.358], [6.551, 5.791, 23.748], [2.962, 4.03, 18.284], [3.047, 2.19, 20.088], [1.623, 7.539, 21.928], [9.366, 9.294, 23.696], [9.362, 5.798, 23.703], [8.456, 0.615, 17.895], [1.713, 2.065, 16.548], [5.403, 0.541, 23.317], [4.153, 4.048, 21.735], [7.995, 5.794, 22.226], [5.812, 0.496, 17.95], [4.467, 7.462, 19.5], [4.153, 0.541, 21.73], [6.878, 4.043, 21.932], [7.341, 6.065, 17.896], [6.877, 0.542, 21.932], [3.089, 5.834, 20.07], [4.109, 5.801, 23.693], [8.277, 5.875, 19.896], [0.424, 4.013, 18.068], [5.407, 4.043, 23.32], [4.392, 0.483, 19.623], [6.877, 7.543, 21.935], [4.438, 4.04, 19.633], [1.626, 0.541, 21.928], [9.405, 0.542, 21.742], [9.365, 2.292, 23.697], [6.552, 9.293, 23.748], [1.623, 4.045, 21.923], [2.741, 9.29, 22.212], [4.11, 9.294, 23.685], [9.643, 0.559, 19.688], [1.713, 9.224, 18.33], [0.16, 0.541, 23.323], [9.404, 4.045, 21.743], [5.402, 7.542, 23.321], [3.149, 0.433, 18.02], [0.161, 4.042, 23.324], [0.31, 5.736, 19.904], [0.158, 7.54, 23.326], [0.284, 9.236, 19.813], [1.307, 5.787, 23.746], [8.222, 9.454, 20.104], [1.308, 2.294, 23.739], [6.1, 5.36, 16.092], [5.588, 2.243, 19.875], [6.974, 2.223, 18.38], [2.743, 5.792, 22.215], [7.993, 9.293, 22.224], [4.11, 2.293, 23.684], [9.542, 4.068, 19.58], [6.551, 2.292, 23.744], [3.005, 9.291, 20.029], [1.743, 5.681, 16.266], [7.995, 2.292, 22.223], [9.723, 7.491, 19.659], [2.742, 2.294, 22.21], [0.723, 9.355, 16.401], [0.204, 2.36, 19.98], [9.405, 7.539, 21.742], [0.632, 0.597, 18.312], [1.747, 5.714, 18.402], [6.994, 9.336, 18.479], [4.152, 7.541, 21.732], [8.218, 2.216, 20.032], [3.748, 6.276, 15.147], [0.554, 7.402, 18.044], [1.71, 3.746, 15.098], [3.087, 7.512, 18.036], [-0.096, 0.744, 16.266], [0.225, 7.259, 15.766], [4.053, 1.189, 16.054], [3.78, 8.689, 12.742], [7.5, 6.141, 14.406], [4.652, 3.163, 12.079], [2.979, 1.945, 14.244], [3.966, 4.042, 15.628], [8.536, 2.197, 12.786], [8.616, 6.163, 16.278], [6.132, 2.478, 15.762], [5.937, 7.699, 17.864], [5.413, 3.541, 17.835]]}, "run_times": ["melt and quench of 2 cells with the learned potential PET-MAD, 64 runs (162 atoms): 2,376 to 4,956 s each on 4 vCPUs (AMD EPYC, Intel Xeon).", "r²SCAN relaxation, 126 runs (162 atoms): 130 to 880 s each on 16 vCPUs (AMD EPYC, Intel Xeon).", "HSE06 single point, 4 runs (162 atoms): 788 to 1,684 s each on 16 vCPUs (Intel Xeon)."]}